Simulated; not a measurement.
{"formula": "Tm4Ni13C4", "space_group": "Cmmm", "property": "electric field gradients and quadrupole couplings", "method": {"name": "r²SCAN", "program": "our DFT code", "known_error": "In our tests on 74 crystals, 83 quadrupole couplings of various elements lay typically 10% from the measured ones, and within 25% four times in five, though small ones can be far off."}, "notes": ["The gradients are for atoms at rest. Vzz is the tensor's principal value of largest size. A coupling is the size of eQVzz/h, for the isotope's tabulated quadrupole moment Q (Stone, IAEA, INDC(NDS)-0833, 2021). A site's number counts its element's sites in the structure's order.", "In our tests on five metals of lanthanides with 4f in the core, each relaxed in both codes, our DFT code's and VASP's gradients at atoms other than the lanthanide and Pt differed by up to a quarter, and small ones and their asymmetries by more.", "Any hyperfine field from the 4f moments of Tm is left out.", "The remaining notes are on the crystal's structure and ground state.", "Tm is calculated as trivalent, with its 4f electrons held in the core, so their moment and levels are left out. Its PAW file is pslibrary's, regenerated with an added f projector that was set by agreement with VASP."], "caution": "Some of these results are doubtful; see the notes after them.", "values": {"sites": {"Tm1": {"Vzz_1e21_V_per_m2": null}, "Tm2": {"Vzz_1e21_V_per_m2": null}, "Ni1": {"Vzz_1e21_V_per_m2": -2.99, "asymmetry": 0.17, "Vzz_axis": "along a", "isotope": "61Ni", "quadrupole_coupling_size_MHz": 11.7, "highest_NQR_line_MHz": 5.88}, "Ni2": {"Vzz_1e21_V_per_m2": -1.88, "asymmetry": 0.34, "Vzz_axis": "at 90° to its shortest bond (to C)", "isotope": "61Ni", "quadrupole_coupling_size_MHz": 7.36, "highest_NQR_line_MHz": 3.75}, "Ni3": {"Vzz_1e21_V_per_m2": -3.62, "asymmetry": 0.77, "Vzz_axis": "along c", "isotope": "61Ni", "quadrupole_coupling_size_MHz": 14.2, "highest_NQR_line_MHz": 7.76}, "Ni4": {"Vzz_1e21_V_per_m2": -2.09, "asymmetry": 0.91, "Vzz_axis": "towards a neighbouring C", "isotope": "61Ni", "quadrupole_coupling_size_MHz": 8.18, "highest_NQR_line_MHz": 4.63}, "Ni5": {"Vzz_1e21_V_per_m2": -0.78, "asymmetry": 0.11, "Vzz_axis": "at 51° to its shortest bond (to C)", "isotope": "61Ni", "quadrupole_coupling_size_MHz": 3.06, "highest_NQR_line_MHz": 1.53}, "C1": {"Vzz_1e21_V_per_m2": -0.15, "asymmetry": 0.87}, "C2": {"Vzz_1e21_V_per_m2": -2.51, "asymmetry": 0.73}}}, "structure": {"cell": {"a": 11.566, "b": 11.826, "c": 3.799}, "sites": [["Tm", "4g", 0.1522, 0, 0], ["Tm", "4i", 0, 0.3132, 0], ["Ni", "2c", 0.5, 0, 0.5], ["Ni", "4e", 0.25, 0.25, 0], ["Ni", "4g", 0.3766, 0, 0], ["Ni", "8q", 0.1072, 0.1776, 0.5], ["Ni", "8q", 0.1827, 0.3921, 0.5], ["C", "4f", 0.25, 0.25, 0.5], ["C", "4j", 0, 0.0573, 0.5]], "relaxed_in": "r²SCAN", "starting_structure": "a calculated one from the Materials Project"}, "ground_state": {"method": "r²SCAN", "program": "our DFT code", "energy_above_hull_meV_per_atom": 0, "magnetic_order_without_4f_moments": "none"}, "notes_on_the_results": {"notes": ["In 10²¹ V/m², Vzz comes out as +2.7 (asymmetry 0.31) at Tm1 and +1.47 (asymmetry 0.60) at Tm2. That isn't given as a value, since the 4f electrons are frozen as a round shell, which leaves out their own gradient.", "By Löwdin's projections, Ni1's d orbitals hold 8.85 electrons, and dxy + dx²−y² − (dxz + dyz)/2 − dz² is +0.11, with z along the axis of Vzz; Ni3's d orbitals hold 8.87 electrons, and dxy + dx²−y² − (dxz + dyz)/2 − dz² is +0.14, with z along the axis of Vzz; Ni4's d orbitals hold 8.81 electrons, and dxy + dx²−y² − (dxz + dyz)/2 − dz² is +0.35, with z along the axis of Vzz. These counts move charge from anions to cations, so they compare only between sites with like neighbours, and to about 0.03 electron. A positive imbalance makes Vzz more positive, but uneven p orbitals, which aren't counted, often outweigh it.", "The gradient at Ni1, Ni2, Ni3, Ni4 and Ni5 is less sure than the known error says. In our repeats of gradients over 0.3 × 10²¹ V/m² that passed our other checks, our DFT code's and VASP's sizes differed by over a quarter at 17 of 48 sites of Ni and 12 of 44 of Ir, against 4% of all others.", "At C1 and C2, a coarser mesh of k-points may change the gradient by up to a quarter, or by 0.04 × 10²¹ V/m² where it is small.", "Where the asymmetry is near 1, Vzz's sign and axis say little."]}, "run_times": {"this_property": ["Our DFT code, r²SCAN single point with electric field gradients, 2 runs (21 atoms): 43 s (324 k-points) and 74 s (704 k-points) on 16 vCPUs (AMD EPYC).", "Our DFT code, r²SCAN single point (21 atoms, 324 k-points): 51 s on 16 vCPUs (AMD EPYC).", "Together these used 45 vCPU-minutes."]}}